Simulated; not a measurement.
{"formula": "AgInSe2", "space_group": "I-42d", "property": "lattice thermal conductivity", "of": {"temperature_K": 300}, "method": {"name": "the phonons' Boltzmann equation with three-phonon, four-phonon and isotope scattering, and wave-like tunnelling between branches, on forces from r²SCAN+rVV10", "program": "The DFT code, phono3py 4.13 and FourPhonon 1.3, with our own scripts for the force constants", "known_error": "In our test of r²SCAN near 300 K on 7 crystals with such strongly damped phonons, it was typically a factor of 1.4 from the measured value, and mostly too low."}, "notes": ["The conductivity is a mean over directions, for the perfect lattice as it is at 0 K, whether or not that survives to this temperature.", "The strongest bonds set the cubic forces' share, which says little of a loosely held atom.", "The carriers' medians are weighted by the heat that each mode carries, and that of the free path needn't be the product of the other two. These medians follow whichever modes still carry the heat, so more scattering can raise them.", "Branches are counted from the lowest at each wavevector.", "The phonons' mesh has 1,210 wavevectors, and a listed mode's share of the heat is that of all its equivalent wavevectors together. The modes nearest Γ also stand for the longer waves that the mesh misses, so their shares, and those of the lowest frequencies, depend on the mesh. The four-phonon rates are sampled at random, so the lifetime and share of a mode that is scattered mostly that way can be far off.", "Tunnelling between branches is in the conductivity, and is left out of the shares of the heat and of the medians. Tunnelling isn't calculated again for any figure in grains, with one isotope or without four-phonon scattering.", "The grains' walls are taken to scatter every phonon.", "Wavevectors q are in the reciprocal axes of the conventional cell.", "The remaining notes are on the crystal's structure and ground state.", "r²SCAN+rVV10 puts Cu's and Ag's filled d levels too high, so such a compound's gap is typically 0.6 to 1.1 eV too narrow, and can close."], "caution": "Some of these results are doubtful; see the notes after them.", "values": {"conductivity_W_per_m_K": 0.53, "conductivity_by_axis_W_per_m_K": {"a": 0.54, "b": 0.54, "c": 0.52}, "isotopically_pure_conductivity_W_per_m_K": 0.53, "conductivity_in_100_nm_grains_W_per_m_K": 0.48, "lattice_thermal_diffusivity_mm2_per_s": 0.37, "isochoric_heat_capacity_MJ_per_m3_K": 1.45, "heat_carriers": {"median_free_path_nm": 3.6, "median_speed_km_per_s": 1.3, "median_lifetime_ps": 2.9, "percent_of_heat_capacity_that_carries_half_the_heat": 2.5}, "frequency_below_which_heat_is_carried_cm-1": {"50%": 33, "90%": 94}, "percent_of_heat_by_frequency_cm-1": {"0 to 20": 27, "20 to 40": 29, "40 to 60": 13, "60 to 80": 13, "80 to 100": 9, "100 to 120": 4, "over 120": 4}, "percent_of_heat_by_branch": {"1": 16, "2": 15, "3": 6, "4": 7, "5": 14, "6": 5, "7 to 24": 38}, "modes_that_carry_the_most_heat": [{"branch": 2, "at": "q = (1/11, 0, 0)", "equivalent_wavevectors": 4, "frequency_cm-1": 9, "speed_km_per_s": 1.7, "lifetime_ps": 66, "percent_of_heat": 5.1}, {"branch": 5, "at": "q = (1/11, 0, 1/5)", "equivalent_wavevectors": 8, "frequency_cm-1": 27, "speed_km_per_s": 3.1, "lifetime_ps": 7.4, "percent_of_heat": 3.5}, {"branch": 5, "at": "q = (1/11, 1/11, 0)", "equivalent_wavevectors": 4, "frequency_cm-1": 25, "speed_km_per_s": 3.4, "lifetime_ps": 11, "percent_of_heat": 2.9}, {"branch": 1, "at": "q = (1/11, 0, 1/5)", "equivalent_wavevectors": 8, "frequency_cm-1": 8, "speed_km_per_s": 1.1, "lifetime_ps": 49, "percent_of_heat": 2.8}, {"branch": 1, "at": "q = (1/11, 0, 0)", "equivalent_wavevectors": 4, "frequency_cm-1": 8, "speed_km_per_s": 1.5, "lifetime_ps": 33, "percent_of_heat": 2.0}, {"branch": 5, "at": "q = (1/11, 1/11, 1/5)", "equivalent_wavevectors": 8, "frequency_cm-1": 32, "speed_km_per_s": 2.9, "lifetime_ps": 5.1, "percent_of_heat": 1.9}, {"branch": 2, "at": "q = (1/11, 1/11, 1/5)", "equivalent_wavevectors": 8, "frequency_cm-1": 12, "speed_km_per_s": 1.3, "lifetime_ps": 22, "percent_of_heat": 1.6}, {"branch": 1, "at": "q = (1/11, 1/11, 0)", "equivalent_wavevectors": 4, "frequency_cm-1": 8, "speed_km_per_s": 1.1, "lifetime_ps": 51, "percent_of_heat": 1.4}], "heat_capacity_weighted_anharmonic_linewidth_percent_of_frequency": 6.5, "that_linewidth_without_four_phonon_scattering_percent": 3.8, "cubic_forces_at_classical_thermal_displacements_percent_of_harmonic": 24, "four_phonon_percent_of_heat_carrying_phonons_scattering": 45, "tunnelling_percent_of_conductivity": 22}, "measured": ["The measured thermal conductivity of the lattice is about 0.99 W/(m K), at 300 K, by the laser flash method, on a polycrystal (Qiu et al., Advanced Science, 2017).", "Defects scatter too, so a real sample's value tends to lie below a perfect crystal's.", "Measured: thermal conductivity 3 W/(m K) (298 K).", "Measured: thermal conductivity 3 W/(m K) (chalcopyrite, 300 K)."], "structure": {"cell": {"a": 6.124, "c": 11.774}, "sites": [["Ag", "4a", 0, 0, 0], ["In", "4b", 0, 0, 0.5], ["Se", "8d", 0.2556, 0.25, 0.125]], "relaxed_in": "r²SCAN+rVV10", "starting_structure": "a measured one from the Crystallography Open Database"}, "ground_state": {"method": "r²SCAN+rVV10", "program": "dft", "energy_above_hull_meV_per_atom": 0, "magnetic_order": "none"}, "notes_on_the_results": {"notes": ["The force constants were fitted to the forces in 140 randomly displaced supercells, without the long-range forces of Born charges, which couldn't be calculated.", "The conductivity would be 123% higher without four-phonon scattering, and 1% lower in the relaxation-time approximation. The rise without four-phonon scattering is more than those collisions' share suggests, partly since it rests on modes with little other scattering, which are sampled coarsely.", "Our own correction for the longest sound waves, which phono3py's mesh samples poorly, gives 7% of the conductivity.", "At 300 K its phonons are strongly damped. Heat then also shifts their frequencies, which is left out, and can change the value by a third or more.", "A separate calculation of its harmonic spectrum, by frozen waves, found no imaginary mode at its own wavevectors."]}, "run_times": {"this_property": ["Drawing of randomly displaced supercells: 1 s on 4 vCPUs (Intel Xeon).", "r²SCAN+rVV10 single point, 128 runs: from 17 s (24 atoms, 12 k-points) to 78 s (40 atoms, 12 k-points) on 16 vCPUs, summing to 73 min.", "r²SCAN+rVV10 single point, 16 runs (24 atoms, 9 k-points): 41 to 48 s each on 4 vCPUs (AMD EPYC), summing to 12 min.", "r²SCAN DFPT permittivity and Born charges with their ground state (8 atoms, 200 k-points, 800-point k-mesh for the field's response in a reduced basis): 5.4 min on 16 vCPUs (Intel Xeon).", "r²SCAN DFPT permittivity and Born charges with their ground state (8 atoms, 800 k-points, 1,920-point k-mesh for the field's response in a reduced basis): 10 min on 32 vCPUs (Intel Xeon).", "phono3py and FourPhonon, phonon Boltzmann transport with three-phonon scattering and randomly sampled four-phonon processes, after a fit of force constants to given forces (8 atoms, 1,210 three-phonon q-points): 3.0 min on 16 vCPUs (Intel Xeon).", "Together these used 28 vCPU-hours."]}}